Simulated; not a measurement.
{"formula": "C18H26N2O14S2", "space_group": "P-1", "property": "spin–orbit splittings at the band edges", "method": {"name": "r²SCAN with spin–orbit coupling", "program": "dft", "known_error": "In our tests on 11 semiconductors with no atom heavier than tellurium, r²SCAN's split-off energies were typically 5% under the measured ones (in Carrier and Wei, arXiv:cond-mat/0403409), while its gaps are usually too narrow, and its spin splittings have had only one test against measurement (Sakano et al., arXiv:1205.3005)."}, "notes": ["The bands, and so the gap, were made self-consistent with spin–orbit coupling, with no atom moved.", "The crystal has an inversion, which with time reversal keeps every level twofold, so no band's spins are split.", "Coordinates of k are in the reciprocal axes of the conventional cell.", "The remaining notes are on the crystal's structure and ground state.", "In a crystal of molecules, the gap in r²SCAN+rVV10 was typically 35 to 45% narrower than by G₀W₀ in our tests."], "values": {"r²SCAN_gap_without_the_coupling_eV": 3.31, "r²SCAN_gap_with_the_coupling_eV": 3.31, "valence_top_at": "near k = (0.5, 0, −0.42)", "conduction_bottom_at": "zone-boundary point k = (0, 0.5, −0.5)", "valence_spin_splitting_meV": 0, "valence_spin_splitting_coefficient_α_eV_Å": 0, "conduction_spin_splitting_meV": 0, "conduction_spin_splitting_coefficient_α_eV_Å": 0}, "structure": {"cell": {"a": 6.746, "b": 6.999, "c": 12.548, "alpha": 97.59, "beta": 93.62, "gamma": 109.96}, "sites": [["C", "2i", 0.0606, 0.3573, 0.0562], ["C", "2i", 0.0746, 0.7552, 0.4948], ["C", "2i", 0.0805, 0.1352, 0.3142], ["C", "2i", 0.0868, 0.7149, 0.0482], ["C", "2i", 0.138, 0.9152, 0.6818], ["C", "2i", 0.1462, 0.2996, 0.501], ["C", "2i", 0.1563, 0.7028, 0.3936], ["C", "2i", 0.2141, 0.8603, 0.5873], ["C", "2i", 0.2217, 0.2434, 0.4047], ["H", "2i", 0.0258, 0.6448, 0.8731], ["H", "2i", 0, 0.7173, 0.1184], ["H", "2i", 0.1398, 0.0907, 0.2402], ["H", "2i", 0.1569, 0.2612, 0.0609], ["H", "2i", 0.2005, 0.8687, 0.048], ["H", "2i", 0.1997, 0.4218, 0.6468], ["H", "2i", 0.3036, 0.5801, 0.996], ["H", "2i", 0.307, 0.6236, 0.1305], ["H", "2i", 0.3826, 0.8992, 0.5837], ["H", "2i", 0.3916, 0.2893, 0.4029], ["H", "2i", 0.4198, 0.727, 0.334], ["H", "2i", 0.4146, 0.4848, 0.8407], ["H", "2i", 0.4493, 0.7227, 0.8563], ["O", "2i", 0.0413, 0.6195, 0.3074], ["O", "2i", 0.2117, 0.0531, 0.8889], ["O", "2i", 0.2849, 0.4069, 0.5868], ["O", "2i", 0.3639, 0.754, 0.4037], ["O", "2i", 0.4452, 0.6082, 0.8945], ["O", "2i", 0.4389, 0.2586, 0.7715], ["O", "2i", 0.4778, 0.9403, 0.8004], ["N", "2i", 0.2063, 0.5733, 0.0594], ["S", "2i", 0.3256, 0.047, 0.7953]], "relaxed_in": "r²SCAN+rVV10", "starting_structure": "a measured one from the Crystallography Open Database"}, "ground_state": {"method": "r²SCAN+rVV10", "program": "dft", "energy_above_hull_meV_per_atom": 155, "magnetic_order": "none"}, "notes_on_the_results": {"notes": ["Without the coupling, neither edge is a threefold level that lies clear of the other bands, so no split-off energy is given.", "The remaining notes are on the crystal's structure and ground state.", "Its volume ends 5% smaller than in the measured structure from which it began. The calculation leaves out thermal and zero-point expansion."]}, "run_times": {"this_property": ["r²SCAN single point, 2 runs (62 atoms): 5 s (18 k-points) and 15 s (90 k-points) on 16 vCPUs (AMD EPYC).", "r²SCAN single point with band energies, 2 runs (62 atoms, 18 k-points): 11 s (bands at 44 k-points) and 53 s (bands at 90 k-points) on 16 vCPUs.", "r²SCAN+SOC single point with band energies (62 atoms, 18 k-points, with a search for the band edges over many further k-points): 35 s on 16 vCPUs (Intel Xeon).", "Together these used 32 vCPU-minutes."]}}